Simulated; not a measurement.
{"formula": "Sc5ZrZn4", "space_group": "P4/mmm", "property": "Bader charges", "method": {"name": "r²SCAN, with Bader's analysis of the density", "program": "our DFT code", "known_error": "In our tests on over 100 crystals, our DFT code's and VASP's mean charges of an element differed by 0.01 e in the median, and by about 0.3 e at most, in perchlorates, where our DFT code's match a calculation with all the electrons."}, "notes": ["Sites are numbered by element in the order of the structure's list, and are given only where an element's atoms differ by 0.05 e or more.", "A Bader charge is not an oxidation state: in a salt it's usually smaller, and in an alloy it also counts how the atoms share the space.", "Our own script averages the atoms' charges, and gives any maximum of the density on a bond between two like atoms of a non-metal or metalloid to those atoms.", "Electrons between the atoms, as in an electride, count as an atom's unless the density has a maximum there."], "structure": {"cell": {"a": 3.297, "c": 18.029}, "sites": [["Sc", "1a", 0, 0, 0], ["Sc", "2g", 0, 0, 0.1868], ["Sc", "2g", 0, 0, 0.3767], ["Zr", "1d", 0.5, 0.5, 0.5], ["Zn", "2h", 0.5, 0.5, 0.0941], ["Zn", "2h", 0.5, 0.5, 0.2808]], "relaxed_in": "r²SCAN", "starting_structure": "a calculated one from the Alexandria database"}, "values": {"mean_charges_e": {"Sc": 1.37, "Zr": -0.96, "Zn": -1.47}, "charges_of_unlike_sites_e": {"Sc1": 1.45, "Sc2": 1.44, "Sc3": 1.25}, "mean_basin_volumes_Å3": {"Sc": 12.8, "Zr": 32.2, "Zn": 24.9}}, "ground_state": {"method": "r²SCAN", "program": "our DFT code", "energy_above_hull_meV_per_atom": 18, "magnetic_order": "none"}, "run_times": {"this_property": ["Our DFT code, r²SCAN single point with Bader charges (10 atoms, 484 k-points): 32 s on 4 vCPUs (AMD EPYC)."]}}